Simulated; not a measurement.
{"formula": "Sr4MgIn2", "space_group": "R-3m", "property": "optical response and colour of a metal", "method": {"name": "r²SCAN", "program": "dft", "known_error": "In our tests on 21 metals, its reflectance near 633 nm missed the measured one by 4 percentage points in the median, but by 19 to 28 in copper, TiN and AuAl₂, and in an earlier test by 38 in VN."}, "notes": ["The spectrum is that of independent particles, without local fields or spin–orbit coupling. The free electrons' damping isn't calculated, but taken as 0.1 eV. The transitions between bands are smeared by 0.1 eV, and their lifetimes, which would smooth peaks and dips, are left out.", "A reflectance is a flat surface's at normal incidence, and the colour is that of its mirror reflection in daylight. They and ε are means over polarisations. The film is free-standing and has that mean ε, and the sunlight is AM1.5G. The sphere is far smaller than the wavelength, and a value for a range is a mean over photon energy. The dip is the lowest clear local minimum from 390 to 750 nm, and its place is only rough.", "The lowest plasmon is taken as the first energy at which ε₁ rises through zero with an ε₂ under 2, or under 5 if that zero is sharp. The strongest peak of energy loss can lie far higher. Over 8 eV ε₁ often grazes zero, so the plasmon can be many eV wide, and another zero could have counted. Its energy hasn't been tested against measurement."], "values": {"unscreened_plasma_energy_of_free_electrons_eV": 1.88, "polarisation_of_plasmon_and_onset": "none, as they are those of the mean ε", "lowest_plasmon_eV": 9.59, "interband_onset_eV": null, "reflectance_percent": {"450 nm": 58, "550 nm": 52, "633 nm": 47, "650 nm": 47}, "permittivity_at_633_nm": {"ε1": 0.6, "ε2": 14}, "dip_in_reflectance": {"wavelength_nm": 660, "reflectance_percent": 46}, "interband_ε2": {"0.5 eV": 46, "0.75 eV": 32, "1 eV": 17, "1.25 eV": 15, "1.5 eV": 21, "2 eV": 14, "3 eV": 5.9, "5 eV": 3.1}, "colour_CIELAB": {"L*": 77, "a*": -3, "b*": -6, "C*": 6}, "sunlight_absorbed_by_an_opaque_piece_percent": 47, "daylight_through_a_10_nm_film_percent": 30, "width_of_hyperbolic_range_eV": 0.0, "absorption_of_a_small_sphere_in_water_um2_per_um3": {"400 to 700 nm": 27, "700 to 1350 nm": 8.0}, "mean_interband_ε2_from_800_to_2500_nm": 24}, "structure": {"cell": {"a": 5.741, "c": 28.119}, "sites": [["Sr", "6c", 0, 0, 0.1271], ["Sr", "6c", 0, 0, 0.3784], ["Mg", "3a", 0, 0, 0], ["In", "6c", 0, 0, 0.2546]], "relaxed_in": "r²SCAN", "starting_structure": "a calculated one from the Alexandria database"}, "ground_state": {"method": "r²SCAN", "program": "dft", "energy_above_hull_meV_per_atom": 50, "magnetic_order": "none"}, "notes_on_the_results": {"notes": ["The free electrons' plasma energy is 1.88 eV (1.9 across c and 1.8 along c). The mean ε₁ first rises through zero at 1.10 eV, but with an ε₂ of 15 that is too damped to count as a plasmon. The lowest zero that is sharp, or has little loss, is the plasmon at 9.59 eV.", "Up to 8 eV, the mean ε₂ of the transitions between bands has a local peak of 22 at 1.4 eV. It is already over 1 at 0.3 eV, the lowest energy that is looked at, so no onset is given. A clear window, in which it stays under 1 just above the plasmon, is looked for only where the plasmon lies under 5 eV.", "At 633 nm, by axis, ε is −0.40 + 13i across c and 2.6 + 15i along c.", "The absorption of a small sphere of it in water has no strong, clear peak between 0.5 and 5 eV, but rises to 128 μm² per μm³ by 5 eV. The sphere's plasmon needs ε₁ near −3.5 and a small ε₂.", "From 1.72 eV to 2.10 eV, ε₁ is negative for one polarisation and positive for another. But to count as hyperbolic it has to be larger in size than ε₂ in both, and no such range is 0.05 eV wide. Within that stretch it comes nearest at 1.80 eV, where ε is −1.9 + 13i across c and 1.9 + 13i along c."]}, "run_times": {"this_property": ["r²SCAN single point with independent-particle optics (7 atoms, 256 k-points, 130 bands, k·p interpolation between the k-points): 68 s on 4 vCPUs (AMD EPYC)."]}}